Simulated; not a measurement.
{"material": "I4/mmm Pt₂Si(112) on P2₁/c MoO₂(10-1)", "family": "joints between two conductors", "design": {"substrate": "MoO2", "film": "Pt2Si", "fit": 1}, "method": "One abrupt interface between two stoichiometric slabs in vacuum, at 0 K, with the film strained to the substrate. Indices are on the axes of each space group's standard setting. Each crystal was relaxed beforehand in r²SCAN+rVV10 in VASP. The learned potential PET-MAD ranked its faces and endings, and with D3 chose the arrangement, and but for magnetic metals and some other magnets set the film's thinning and inner displacements and each slab's far face, which DFT holds as they are. r²SCAN+rVV10 in our DFT code (PAW, 480 eV, dipole correction) relaxed up to 6 Å on each side of the interface, and the same atoms of each slab alone, for up to three pairs of endings. The values are those of the pair with the highest work of separation less the cost of its two cuts, which is the potential's less what the bare slabs gain in DFT.", "check_against_measurements": {"summary": "The works were compared with published values for 30 pairs. The 6 pairs of solid elements, whose values rest on estimated surface energies, were 0.27 J/m² off (root mean square), but the 24 of a metal on a carbide, nitride or boride, mostly measured as liquid drops and then raised by 28% (the median by which the solid metals' calculated surface energies exceed their liquids' measured surface tensions), were 1.3 J/m² too high on average, and their differences hardly beat predicting none (1.15 against 1.26 J/m²). The work functions of 41 faces, nearly all of elements, were 0.31 eV off, and 0.11 eV too low on average. Works between other compounds, and the distance, are unchecked. About a fifth of the library was added after this comparison: most of its magnets, ordered alloys and semimetals, every crystal of over 24 atoms, and those with Pr, Nd or a noble gas.", "properties": {"work of separation": {"bar": "missed, with an error in a change of 1.18 J/m², against a bar of 0.45 and 1.44 for predicting no change", "least_change_taken_as_resolved": "1.45 J/m²"}, "contact potential": {"bar": "missed, with an error in a change of 0.41 eV, against a bar of 0.30 and 0.82 for predicting no change", "least_change_taken_as_resolved": "0.45 eV"}}}, "warnings": ["MoO₂ is taken to have no magnetic order, and so has no spin here, whether or not r²SCAN would give it a moment.", "Nothing tests how far the two crystals would react in time, or whether this interface could be grown. Other faces, endings or oxygen contents can give very different values."], "caution": "Some of these results are doubtful; see the notes after them.", "substrate": {"formula": "MoO2", "space_group": "P2_1/c", "lattice_lengths_A": [5.534, 4.865, 5.636], "face": "(10-1)", "cells_in_the_ending": 1, "outer_planes_before_relaxing": "O₂, Mo₂ at 1.1 Å, O₂ at 2.2 Å, O₂ at 2.5 Å (the cut goes through a plane of O₃, and leaves it partly filled, with O₂)", "on_the_relaxed_bare_face": "each element's outermost atom lies at a depth of 0.0 Å for O and 1.2 Å for Mo", "bare_work_function_eV": 4.82}, "film": {"formula": "Pt2Si", "space_group": "I4/mmm", "lattice_lengths_A": [3.938, 3.938, 5.954], "face": "(112)", "cells_in_the_ending": 1, "outer_planes_before_relaxing": "Pt₂Si, Pt₂Si at 2.0 Å", "on_the_relaxed_bare_face": "each element's outermost atom lies at a depth of 0.0 Å for Si and 0.1 Å for Pt", "note": "The lattice lengths are the unstrained crystal's, and the bare levels the strained film's.", "bare_work_function_eV": 5.42}, "fit": "5 cells of Pt₂Si(112) on 4 of MoO₂(10-1), with [1-10] along [101], in 108.4 Å² and 210 atoms; the film is strained by +0.0% and −4.5% in the plane and +2.7% along its normal", "values": {"work_of_separation_J_per_m2": 1.27, "shortest_distance_across_A": 1.66, "contact_potential_eV": 0.6}, "standard_errors": {}, "definitions": {"work_of_separation_J_per_m2": "The energy to part the interface into two relaxed slabs, with the film still strained.", "shortest_distance_across_A": "The shortest distance between an atom of the substrate and one of the film.", "contact_potential_eV": "The film's work function less the substrate's, on the bare faces that join."}, "search": ["the learned potential PET-MAD, with D3's dispersion, relaxed 32 placings, and has a work of separation of 0.92 J/m² for this one", "MoO₂ ends, before relaxing and in one cell of its face, in O₂, Mo₂ at 1.1 Å, O₂ at 2.2 Å, O₂ at 2.5 Å (the cut goes through a plane of O₃, and leaves it partly filled, with O₂)", "Pt₂Si ends, before relaxing and in one cell of its face, in Pt₂Si, Pt₂Si at 2.0 Å"], "other_endings": [], "bonding": "shortest distance across 1.66 Å (Si–O, the film's atom first); contacts within 1.17 times their covalent radii and 0.7 Å of both atoms' shortest: Si–O 3.7 per nm² at 1.66–1.73 Å, Pt–O 2.8 per nm² at 2.05–2.29 Å, Pt–Mo 6.5 per nm² at 2.62–3.13 Å, Si–Mo 0.9 per nm² at 2.69 Å", "structure": {"cell_A": [[0.0, 5.569, 0.0], [-19.461, 0.0, 0.0], [0.0, 0.0, 38.4]], "symbols": "O O Mo Mo O O O O Mo Mo O O O O Mo Mo O O O O Mo Mo O O O O Mo Mo O O O O Mo Mo O O O O Mo Mo O O O O Mo Mo O O O O Mo Mo O O O O Mo Mo O O O O Mo Mo O O O O Mo Mo O O O O Mo Mo O O O O Mo Mo O O O O Mo Mo O O O O Mo Mo O O O O Mo Mo O O O O Mo Mo O O O O Mo Mo O O O O Mo Mo O O Pt Pt Si Pt Pt Si Pt Pt Si Pt Pt Si Pt Pt Si Pt Pt Si Pt Pt Si Pt Pt Si Pt Pt Si Pt Pt Si Pt Pt Si Pt Pt Si Pt Pt Si Pt Pt Si Pt Pt Si Pt Pt Si Pt Pt Si Pt Pt Si Pt Pt Si Pt Pt Si Pt Pt Si Pt Pt Si Pt Pt Si Pt Pt Si Pt Pt Si Pt Pt Si Pt Pt Si Pt Pt Si Pt Pt Si Pt Pt Si", "substrate_atoms": 120, "positions_from_the_learned_potential_A": [[-12.09, 3.88, 7.23], [-11.59, 1.2, 7.53], [-12.15, 5.24, 8.55], [-12.09, 2.65, 8.69], [-13.25, 1.17, 9.42], [-13.29, 3.98, 9.58], [-10.81, 5.32, 9.85], [-10.73, 2.63, 9.97], [-14.59, 1.04, 10.96], [-9.77, 4.14, 11.08], [-13.63, 2.56, 11.93], [-13.51, 5.42, 12.09], [-11.11, 1.2, 12.27], [-11.19, 4.05, 12.43], [-12.2, 2.47, 13.33], [-12.12, 0.0, 13.5], [-13.18, 3.99, 14.31], [-13.3, 1.28, 14.47], [-10.83, 2.62, 14.78], [-10.73, 5.46, 14.94], [-14.55, 3.91, 15.72], [-9.77, 1.42, 15.97], [-13.53, 5.42, 16.61], [-13.42, 2.71, 16.79], [-10.99, 4.0, 17.37], [-11.15, 1.33, 17.39], [-12.33, 5.25, 18.18], [-12.3, 2.81, 18.34], [-13.71, 1.22, 18.74], [-13.65, 4.11, 19.04], [-7.23, 3.88, 7.23], [-6.73, 1.2, 7.53], [-7.28, 5.24, 8.55], [-7.23, 2.65, 8.69], [-8.39, 1.17, 9.42], [-8.43, 3.98, 9.58], [-5.94, 5.32, 9.85], [-5.86, 2.63, 9.97], [-9.72, 1.04, 10.96], [-4.91, 4.14, 11.08], [-8.76, 2.56, 11.93], [-8.65, 5.42, 12.09], [-6.24, 1.2, 12.27], [-6.33, 4.05, 12.43], [-7.34, 2.47, 13.33], [-7.26, 0.0, 13.5], [-8.29, 3.99, 14.38], [-8.39, 1.28, 14.53], [-5.94, 2.62, 14.72], [-5.82, 5.49, 14.86], [-9.68, 3.88, 15.83], [-4.84, 1.44, 15.88], [-8.66, 5.42, 16.8], [-8.52, 2.67, 16.96], [-6.07, 4.07, 17.12], [-6.12, 1.33, 17.41], [-7.22, 5.31, 18.1], [-7.12, 2.9, 18.29], [-7.94, 1.29, 19.3], [-8.34, 4.16, 19.18], [-2.36, 3.88, 7.23], [-1.86, 1.2, 7.53], [-2.42, 5.24, 8.55], [-2.36, 2.65, 8.69], [-3.52, 1.17, 9.42], [-3.56, 3.98, 9.58], [-1.08, 5.32, 9.85], [-1.0, 2.63, 9.97], [-4.85, 1.04, 10.96], [-0.04, 4.14, 11.08], [-3.9, 2.56, 11.93], [-3.78, 5.42, 12.09], [-1.38, 1.2, 12.27], [-1.46, 4.05, 12.43], [-2.47, 2.47, 13.33], [-2.39, 0.0, 13.5], [-3.41, 4.0, 14.31], [-3.53, 1.28, 14.48], [-1.13, 2.63, 14.74], [-1.02, 5.49, 14.9], [-4.75, 3.91, 15.71], [-0.07, 1.45, 15.91], [-3.77, 5.44, 16.69], [-3.67, 2.71, 16.88], [-1.27, 4.12, 17.23], [-1.37, 1.4, 17.42], [-2.49, 5.39, 18.17], [-2.4, 3.0, 18.38], [-3.5, 1.37, 19.17], [-3.74, 4.27, 19.14], [-16.96, 3.88, 7.23], [-16.46, 1.2, 7.53], [-17.02, 5.24, 8.55], [-16.96, 2.65, 8.69], [-18.12, 1.17, 9.42], [-18.16, 3.98, 9.58], [-15.67, 5.32, 9.85], [-15.59, 2.63, 9.97], [-19.45, 1.04, 10.96], [-14.64, 4.14, 11.08], [-18.49, 2.56, 11.93], [-18.38, 5.42, 12.09], [-15.97, 1.2, 12.27], [-16.06, 4.05, 12.43], [-17.07, 2.47, 13.33], [-16.99, 0.0, 13.5], [-18.04, 4.0, 14.32], [-18.16, 1.28, 14.46], [-15.73, 2.62, 14.75], [-15.61, 5.48, 14.89], [-19.43, 3.91, 15.72], [-14.65, 1.43, 15.91], [-18.44, 5.43, 16.66], [-18.28, 2.7, 16.77], [-15.87, 4.1, 17.26], [-16.03, 1.34, 17.37], [-17.16, 5.35, 18.11], [-17.1, 2.95, 18.31], [-18.33, 1.31, 18.91], [-18.44, 4.15, 18.94], [-18.55, 2.38, 31.09], [-18.55, 5.15, 31.09], [-16.6, 3.77, 31.17], [-16.62, 5.15, 29.03], [-16.62, 2.39, 29.03], [-18.57, 0.98, 29.13], [-18.59, 2.35, 26.99], [-18.59, 5.18, 26.99], [-16.65, 3.77, 27.01], [-16.71, 5.16, 24.93], [-16.71, 2.42, 24.93], [-18.64, 1.02, 24.85], [-18.58, 2.43, 22.77], [-18.56, 5.25, 22.74], [-16.64, 3.83, 22.77], [-16.37, 5.33, 20.74], [-16.38, 2.49, 20.78], [-18.47, 1.13, 20.58], [-14.65, 2.38, 31.09], [-14.65, 5.15, 31.09], [-12.71, 3.77, 31.17], [-12.72, 5.15, 29.03], [-12.72, 2.39, 29.03], [-14.67, 0.98, 29.13], [-14.7, 2.35, 26.99], [-14.7, 5.18, 26.99], [-12.76, 3.77, 27.01], [-12.78, 5.15, 25.01], [-12.79, 2.37, 25.04], [-14.77, 0.99, 24.96], [-14.73, 2.35, 22.99], [-14.7, 5.18, 22.98], [-12.81, 3.73, 23.02], [-12.88, 4.83, 20.89], [-12.64, 2.1, 21.17], [-14.54, 1.13, 20.19], [-10.76, 2.38, 31.09], [-10.76, 5.15, 31.09], [-8.82, 3.77, 31.17], [-8.83, 5.15, 29.03], [-8.83, 2.39, 29.03], [-10.78, 0.98, 29.13], [-10.81, 2.35, 26.99], [-10.81, 5.18, 26.99], [-8.87, 3.77, 27.01], [-8.86, 5.13, 24.94], [-8.83, 2.36, 25.01], [-10.81, 0.94, 25.0], [-10.86, 2.38, 23.16], [-10.93, 5.2, 22.93], [-8.95, 3.72, 22.95], [-9.29, 4.69, 20.88], [-9.33, 1.94, 21.11], [-11.04, 0.6, 20.29], [-6.87, 2.38, 31.09], [-6.87, 5.15, 31.09], [-4.92, 3.77, 31.17], [-4.94, 5.15, 29.03], [-4.94, 2.39, 29.03], [-6.89, 0.98, 29.13], [-6.92, 2.35, 26.99], [-6.92, 5.18, 26.99], [-4.97, 3.77, 27.01], [-4.96, 5.13, 24.91], [-4.99, 2.4, 24.9], [-6.89, 0.95, 24.91], [-7.03, 2.31, 22.87], [-6.98, 5.12, 22.83], [-5.04, 3.74, 22.67], [-5.37, 4.94, 20.5], [-5.25, 2.21, 20.81], [-7.16, 0.87, 20.8], [-2.98, 2.38, 31.09], [-2.98, 5.15, 31.09], [-1.03, 3.77, 31.17], [-1.05, 5.15, 29.03], [-1.05, 2.39, 29.03], [-3.0, 0.98, 29.13], [-3.02, 2.35, 26.99], [-3.02, 5.18, 26.99], [-1.08, 3.77, 27.01], [-1.1, 5.16, 24.86], [-1.1, 2.43, 24.87], [-3.03, 0.99, 24.86], [-3.06, 2.42, 22.81], [-3.14, 5.22, 22.72], [-1.09, 3.88, 22.69], [-1.04, 5.3, 20.63], [-1.05, 2.55, 20.69], [-2.93, 1.12, 20.76]], "relaxed_positions_A": [[-12.09, 3.88, 7.23], [-11.59, 1.2, 7.53], [-12.15, 5.24, 8.55], [-12.09, 2.65, 8.69], [-13.25, 1.17, 9.42], [-13.29, 3.98, 9.58], [-10.81, 5.32, 9.85], [-10.73, 2.63, 9.97], [-14.59, 1.04, 10.96], [-9.77, 4.14, 11.08], [-13.63, 2.56, 11.93], [-13.51, 5.42, 12.09], [-11.11, 1.2, 12.27], [-11.19, 4.05, 12.43], [-12.2, 2.47, 13.33], [-12.12, 0.0, 13.5], [-13.16, 3.99, 14.32], [-13.28, 1.29, 14.48], [-10.82, 2.62, 14.79], [-10.72, 5.47, 14.92], [-14.57, 3.92, 15.75], [-9.77, 1.43, 15.97], [-13.52, 5.42, 16.62], [-13.39, 2.73, 16.79], [-10.99, 4.03, 17.37], [-11.14, 1.33, 17.36], [-12.33, 5.26, 18.18], [-12.28, 2.83, 18.34], [-13.74, 1.22, 18.71], [-13.65, 4.11, 19.05], [-7.23, 3.88, 7.23], [-6.73, 1.2, 7.53], [-7.28, 5.24, 8.55], [-7.23, 2.65, 8.69], [-8.39, 1.17, 9.42], [-8.43, 3.98, 9.58], [-5.94, 5.32, 9.85], [-5.86, 2.63, 9.97], [-9.72, 1.04, 10.96], [-4.91, 4.14, 11.08], [-8.76, 2.56, 11.93], [-8.65, 5.42, 12.09], [-6.24, 1.2, 12.27], [-6.33, 4.05, 12.43], [-7.34, 2.47, 13.33], [-7.26, 0.0, 13.5], [-8.28, 3.99, 14.39], [-8.39, 1.28, 14.53], [-5.93, 2.63, 14.71], [-5.82, 5.5, 14.86], [-9.68, 3.89, 15.83], [-4.85, 1.46, 15.89], [-8.65, 5.41, 16.78], [-8.54, 2.69, 16.97], [-6.08, 4.09, 17.12], [-6.16, 1.37, 17.38], [-7.25, 5.33, 18.09], [-7.14, 2.94, 18.3], [-7.96, 1.3, 19.29], [-8.35, 4.2, 19.21], [-2.36, 3.88, 7.23], [-1.86, 1.2, 7.53], [-2.42, 5.24, 8.55], [-2.36, 2.65, 8.69], [-3.52, 1.17, 9.42], [-3.56, 3.98, 9.58], [-1.08, 5.32, 9.85], [-1.0, 2.63, 9.97], [-4.85, 1.04, 10.96], [-0.04, 4.14, 11.08], [-3.9, 2.56, 11.93], [-3.78, 5.42, 12.09], [-1.38, 1.2, 12.27], [-1.46, 4.05, 12.43], [-2.47, 2.47, 13.33], [-2.39, 0.0, 13.5], [-3.4, 3.99, 14.33], [-3.52, 1.29, 14.49], [-1.12, 2.63, 14.73], [-1.01, 5.5, 14.88], [-4.76, 3.92, 15.72], [-0.06, 1.46, 15.91], [-3.78, 5.44, 16.69], [-3.67, 2.72, 16.88], [-1.25, 4.11, 17.22], [-1.38, 1.4, 17.39], [-2.47, 5.38, 18.19], [-2.4, 3.0, 18.36], [-3.53, 1.38, 19.12], [-3.73, 4.27, 19.17], [-16.96, 3.88, 7.23], [-16.46, 1.2, 7.53], [-17.02, 5.24, 8.55], [-16.96, 2.65, 8.69], [-18.12, 1.17, 9.42], [-18.16, 3.98, 9.58], [-15.67, 5.32, 9.85], [-15.59, 2.63, 9.97], [-19.45, 1.04, 10.96], [-14.64, 4.14, 11.08], [-18.49, 2.56, 11.93], [-18.38, 5.42, 12.09], [-15.97, 1.2, 12.27], [-16.06, 4.05, 12.43], [-17.07, 2.47, 13.33], [-16.99, 0.0, 13.5], [-18.03, 3.99, 14.32], [-18.16, 1.29, 14.47], [-15.71, 2.62, 14.75], [-15.6, 5.49, 14.88], [-19.43, 3.92, 15.74], [-14.64, 1.44, 15.93], [-18.43, 5.44, 16.65], [-18.26, 2.7, 16.75], [-15.86, 4.1, 17.24], [-16.04, 1.35, 17.34], [-17.14, 5.36, 18.13], [-17.1, 2.96, 18.3], [-18.36, 1.32, 18.87], [-18.43, 4.12, 18.95], [-18.61, 2.42, 31.11], [-18.61, 5.19, 31.11], [-16.67, 3.81, 31.19], [-16.68, 5.19, 29.06], [-16.68, 2.43, 29.06], [-18.63, 1.02, 29.16], [-18.66, 2.4, 27.01], [-18.66, 5.22, 27.01], [-16.72, 3.81, 27.03], [-16.77, 5.2, 24.94], [-16.77, 2.46, 24.94], [-18.7, 1.05, 24.85], [-18.62, 2.45, 22.75], [-18.61, 5.28, 22.75], [-16.69, 3.87, 22.79], [-16.43, 5.36, 20.76], [-16.43, 2.49, 20.79], [-18.56, 1.16, 20.52], [-14.72, 2.42, 31.11], [-14.72, 5.19, 31.11], [-12.78, 3.81, 31.19], [-12.79, 5.19, 29.06], [-12.79, 2.43, 29.06], [-14.74, 1.02, 29.16], [-14.77, 2.4, 27.01], [-14.77, 5.22, 27.01], [-12.83, 3.81, 27.03], [-12.85, 5.2, 25.02], [-12.86, 2.41, 25.05], [-14.83, 1.03, 24.98], [-14.78, 2.4, 23.01], [-14.78, 5.23, 22.99], [-12.87, 3.79, 23.04], [-12.96, 4.89, 20.91], [-12.72, 2.17, 21.17], [-14.57, 1.14, 20.15], [-10.83, 2.42, 31.11], [-10.83, 5.19, 31.11], [-8.88, 3.81, 31.19], [-8.9, 5.19, 29.06], [-8.9, 2.43, 29.06], [-10.85, 1.02, 29.16], [-10.88, 2.4, 27.01], [-10.88, 5.22, 27.01], [-8.93, 3.81, 27.03], [-8.92, 5.17, 24.95], [-8.89, 2.4, 25.02], [-10.88, 0.99, 25.01], [-10.92, 2.42, 23.15], [-10.99, 5.25, 22.94], [-9.01, 3.77, 22.97], [-9.29, 4.81, 20.92], [-9.35, 2.06, 21.11], [-11.09, 0.66, 20.36], [-6.94, 2.42, 31.11], [-6.94, 5.19, 31.11], [-4.99, 3.81, 31.19], [-5.01, 5.19, 29.06], [-5.01, 2.43, 29.06], [-6.96, 1.02, 29.16], [-6.98, 2.4, 27.01], [-6.98, 5.22, 27.01], [-5.04, 3.81, 27.03], [-5.02, 5.17, 24.92], [-5.05, 2.44, 24.92], [-6.95, 1.0, 24.92], [-7.08, 2.36, 22.88], [-7.02, 5.17, 22.85], [-5.08, 3.78, 22.74], [-5.33, 5.05, 20.6], [-5.32, 2.33, 20.78], [-7.2, 0.94, 20.8], [-3.04, 2.42, 31.11], [-3.05, 5.19, 31.11], [-1.1, 3.81, 31.19], [-1.12, 5.19, 29.06], [-1.12, 2.43, 29.06], [-3.07, 1.02, 29.16], [-3.09, 2.4, 27.01], [-3.09, 5.22, 27.01], [-1.15, 3.81, 27.03], [-1.16, 5.2, 24.88], [-1.15, 2.47, 24.87], [-3.09, 1.04, 24.87], [-3.13, 2.43, 22.81], [-3.17, 5.23, 22.77], [-1.14, 3.89, 22.73], [-1.11, 5.36, 20.7], [-1.14, 2.56, 20.71], [-3.08, 1.11, 20.74]], "largest_force_eV_per_A": 0.043}, "notes_on_the_results": {"warnings": ["Alone, the slab of MoO₂ has rearranged, moving an atom of O by 1.2 Å. Its bare levels are that slab's, and the work is measured against it."]}, "run_times": ["structure search with the learned potential PET-MAD and D3 (210 atoms): 397 s on 16 vCPUs (Intel Xeon).", "r²SCAN+rVV10 relaxation of a slab in our DFT code, 3 runs (90 to 210 atoms): 166 to 1,736 s each on 16 vCPUs (Intel Xeon).", "r²SCAN+rVV10 single point of a slab in our DFT code (210 atoms): 424 s on 60 vCPUs (Intel Xeon).", "r²SCAN+rVV10 single point of a slab in our DFT code, 2 runs (90 to 120 atoms): 176 to 184 s each on 16 vCPUs (Intel Xeon)."]}